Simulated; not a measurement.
{"formula": "SrCaPd4In2", "space_group": "P-6m2", "property": "optical response and colour of a metal", "method": {"name": "r²SCAN", "program": "dft", "known_error": "In our tests on 21 metals, its reflectance near 633 nm missed the measured one by 4 percentage points in the median, but by 19 to 28 in copper, TiN and AuAl₂, and in an earlier test by 38 in VN."}, "notes": ["The spectrum is that of independent particles, without local fields or spin–orbit coupling. The free electrons' damping isn't calculated, but taken as 0.1 eV. The transitions between bands are smeared by 0.1 eV, and their lifetimes, which would smooth peaks and dips, are left out.", "A reflectance is a flat surface's at normal incidence, and the colour is that of its mirror reflection in daylight. They and ε are means over polarisations. The film is free-standing and has that mean ε, and the sunlight is AM1.5G. The sphere is far smaller than the wavelength, and a value for a range is a mean over photon energy.", "The lowest plasmon is taken as the first energy at which ε₁ rises through zero with an ε₂ under 2, or under 5 if that zero is sharp. The strongest peak of energy loss can lie far higher. Over 8 eV ε₁ often grazes zero, so the plasmon can be many eV wide, and another zero could have counted. Its energy hasn't been tested against measurement."], "values": {"unscreened_plasma_energy_of_free_electrons_eV": 5.7, "least_unscreened_plasma_energy_over_polarisations_eV": 3.9, "polarisation_of_plasmon_and_onset": "across c", "lowest_plasmon_eV": 9.84, "interband_onset_eV": null, "reflectance_percent": {"450 nm": 46, "550 nm": 53, "633 nm": 56, "650 nm": 60}, "permittivity_at_633_nm": {"ε1": -2.2, "ε2": 7.1}, "interband_ε2": {"0.5 eV": 78, "0.75 eV": 19, "1 eV": 8.1, "1.25 eV": 4.5, "1.5 eV": 3.5, "2 eV": 7.4, "3 eV": 6.1, "5 eV": 3.4}, "plasmonic_quality_−ε1/ε2_at_633_nm": 0.32, "colour_CIELAB": {"L*": 78, "a*": -2, "b*": 7, "C*": 7}, "sunlight_absorbed_by_an_opaque_piece_percent": 32, "daylight_through_a_10_nm_film_percent": 43, "width_of_hyperbolic_range_eV": 0.0, "absorption_of_a_small_sphere_in_water_um2_per_um3": {"400 to 700 nm": 33, "700 to 1350 nm": 6.6}, "mean_interband_ε2_from_800_to_2500_nm": 16}, "structure": {"cell": {"a": 4.6, "c": 9.644}, "sites": [["Sr", "1a", 0, 0, 0], ["Ca", "1d", "1/3", "2/3", 0.5], ["Pd", "2g", 0, 0, 0.331], ["Pd", "2h", "1/3", "2/3", 0.2003], ["In", "2i", "2/3", "1/3", 0.2637]], "relaxed_in": "r²SCAN", "starting_structure": "a calculated one from the Open Quantum Materials Database"}, "ground_state": {"method": "r²SCAN", "program": "dft", "energy_above_hull_meV_per_atom": 21, "magnetic_order": "none"}, "notes_on_the_results": {"notes": ["The free electrons' plasma energy is 5.70 eV (6.4 across c and 3.9 along c). The plasmon is given for light polarised across c, where the crystal conducts best. That polarisation's ε₁ first rises through zero at 5.17 eV, but with an ε₂ of 3.2 that is too damped to count as a plasmon. With such a loss a zero counts only if its width is under a fifth of its energy, and this one's width is 3.10 eV. The lowest zero that is sharp, or has little loss, is the plasmon at 9.84 eV.", "Up to 8 eV, the mean ε₂ of the transitions between bands has a local peak of 9.6 at 2.2 eV. For light polarised across c, the ε₂ of the transitions between bands is already over 1 at 0.3 eV, the lowest energy that is looked at, so no onset is given. A clear window, in which it stays under 1 just above the plasmon, is looked for only where the plasmon lies under 5 eV.", "At 633 nm, by axis, ε is −5.9 + 5.0i across c and 5.1 + 11i along c. Depending on the polarisation, it reflects 64% across c and 38% along c, a contrast of 26 points.", "Between 0.5 and 5 eV, a small sphere of it in water absorbs with its most prominent peak at 4.48 eV, where its cross-section for each volume is 92 μm² per μm³ and ε is −1.8 + 3.5i for the polarisation that absorbs most. The sphere's plasmon needs ε₁ near −3.5 and a small ε₂.", "From 2.60 eV to 5.17 eV, ε₁ is negative for one polarisation and positive for another, and that is the widest of several such stretches. But to count as hyperbolic it has to be larger in size than ε₂ in both, and no such range is 0.05 eV wide. Within that stretch it comes nearest at 2.84 eV, where ε is −3.6 + 5.8i across c and 1.8 + 6.6i along c."]}, "run_times": {"this_property": ["r²SCAN single point with independent-particle optics (8 atoms, 500 k-points, 142 bands, k·p interpolation between the k-points): 1.8 min on 4 vCPUs (AMD EPYC)."]}}